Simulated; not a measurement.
{"formula": "HfZrAuN", "space_group": "Cmcm", "property": "electric field gradients and quadrupole couplings", "method": {"name": "r²SCAN", "program": "dft", "known_error": "These runs use's own PAW data, which differ from the ground state's."}, "notes": ["The gradients are for atoms at rest. Vzz is the tensor's principal value of largest size. A coupling is the size of eQVzz/h, for the isotope's tabulated quadrupole moment Q (Stone, IAEA, INDC(NDS)-0833, 2021).", "Spin–orbit coupling is left out, which can move the gradients at and beside Hf and Au. In our tests it moved some heavy elements' by next to nothing, and Bi's in Bi₂Se₃ by over half."], "caution": "Some of these results are doubtful; see the notes after them.", "values": {"sites": {"Hf": {"Vzz_1e21_V_per_m2": -13.4, "asymmetry": 0.97, "isotope": "177Hf", "quadrupole_coupling_size_MHz": 1088, "highest_NQR_line_MHz": 209}, "Zr": {"Vzz_1e21_V_per_m2": -1.66, "asymmetry": 0.59, "isotope": "91Zr", "quadrupole_coupling_size_MHz": 7.08, "highest_NQR_line_MHz": 2.0}, "Au": {"Vzz_1e21_V_per_m2": 27.2, "asymmetry": 0.01, "Vzz_axis": "along a", "isotope": "197Au", "quadrupole_coupling_size_MHz": 360, "highest_NQR_line_MHz": 180}, "N": {"Vzz_1e21_V_per_m2": -0.52, "asymmetry": 0.08, "isotope": "14N", "quadrupole_coupling_size_MHz": 0.255, "highest_NQR_line_MHz": 0.197}}}, "structure": {"cell": {"a": 3.221, "b": 17.093, "c": 4.579}, "sites": [["Hf", "4c", 0, 0.1062, 0.25], ["Zr", "4c", 0, 0.2879, 0.25], ["Au", "4c", 0, 0.4544, 0.25], ["N", "4c", 0, 0.6947, 0.25]], "relaxed_in": "r²SCAN", "starting_structure": "a calculated one from the Open Quantum Materials Database"}, "ground_state": {"method": "r²SCAN", "program": "dft", "energy_above_hull_meV_per_atom": 8, "magnetic_order": "none"}, "notes_on_the_results": {"notes": ["By Löwdin's projections in the DFT code, Au's d orbitals hold 9.53 electrons, and dxy + dx²−y² − (dxz + dyz)/2 − dz² is −0.07, with z along the axis of Vzz. These counts move charge from anions to cations, so they compare only between sites with like neighbours, and to about 0.03 electron. A positive imbalance makes Vzz more positive, but uneven p orbitals, which aren't counted, often outweigh it.", "The gradient at Au is less sure than the known error says. Those of linear gold(I) were 11 to 38% too small, and those of square-planar gold(III) up to 1.9 mm/s off, most of all where the measured one is near zero.", "At Hf, Zr and N, a coarser mesh of k-points may change the gradient by up to a quarter, or by 0.04 × 10²¹ V/m² where it is small.", "Where the asymmetry is near 1, Vzz's sign and axis say little."]}, "run_times": {"this_property": ["r²SCAN single point with electric field gradients (8 atoms, 3,000 k-points): 1.9 min on 4 vCPUs (Intel Xeon).", "r²SCAN single point with electric field gradients on a coarser k-mesh as a check (8 atoms, 1,440 k-points): 75 s on 4 vCPUs (Intel Xeon).", "r²SCAN single point (8 atoms, 825 k-points): 49 s on 4 vCPUs (Intel Xeon).", "Together these used 16 vCPU-minutes."]}}